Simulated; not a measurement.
{"formula": "Cs2MgGe3Se8", "space_group": "P2_12_12_1", "property": "relaxed structure and ground state", "method": {"name": "PBEsol", "program": "VASP 6.6.1", "in_general": "The crystal is relaxed with density functional theory in VASP, a plane-wave PAW code, using PBEsol, a GGA functional, with spin. DFT starts from a learned potential's guess (PET-MAD or PET-OMat) where that lies near the starting structure, and from the starting structure too where the guess goes far. A few collinear magnetic orders are tried wherever a moment survives, and the relaxation keeps the starting symmetry unless such an order lowers it. All this is at 0 K, for perfectly ordered crystals, without zero-point energy, spin–orbit coupling, a Hubbard U or long-range dispersion forces. VASP gives the energies, forces and stresses, and our own optimiser moves the atoms and the cell, with the stress corrected for the finite cutoff."}, "values": {"volume_Å3_per_atom": 30.78, "density_g_per_cm3": 4.39, "formation_energy_eV_per_atom": -0.7, "band_gap_eV": 1.46, "least_direct_gap_eV": 1.46, "magnetic_order": "none"}, "structure": {"cell": {"a": 7.631, "b": 12.719, "c": 17.758}, "sites": [["Cs", "4a", 0.2187, 0.1954, 0.3472], ["Cs", "4a", 0.2419, 0.1228, 0.9468], ["Mg", "4a", 0.0163, 0.0019, 0.6521], ["Ge", "4a", 0.0124, 0.529, 0.3459], ["Ge", "4a", 0.2338, 0.5527, 0.678], ["Ge", "4a", 0.243, 0.5583, 0.0175], ["Se", "4a", -0.0071, 0.4052, 0.4497], ["Se", "4a", 0.0118, 0.9164, 0.2642], ["Se", "4a", 0.0092, 0.1279, 0.7658], ["Se", "4a", 0.0158, 0.1217, 0.5341], ["Se", "4a", 0.2103, 0.3709, 0.6413], ["Se", "4a", 0.2355, 0.1362, 0.1506], ["Se", "4a", 0.2336, 0.3757, 0.0527], ["Se", "4a", 0.2363, 0.3688, 0.8419]], "relaxed_in": "PBEsol", "starting_structure": "a measured one from the Crystallography Open Database", "before_relaxation": {"space_group": "P2_12_12_1", "cell": {"a": 7.663, "b": 12.724, "c": 17.772}, "sites": [["Cs", "4a", 0.2306, 0.1874, 0.3483], ["Cs", "4a", 0.2442, 0.1261, 0.9462], ["Mg", "4a", 0.0193, 0.001, 0.6524], ["Ge", "4a", 0.0168, 0.5255, 0.3467], ["Ge", "4a", 0.235, 0.5501, 0.6776], ["Ge", "4a", 0.2399, 0.56, 0.017], ["Se", "4a", 0, 0.4027, 0.4497], ["Se", "4a", 0.0038, 0.9127, 0.2622], ["Se", "4a", 0.0089, 0.1212, 0.7677], ["Se", "4a", 0.0154, 0.1207, 0.5353], ["Se", "4a", 0.221, 0.3694, 0.6402], ["Se", "4a", 0.2285, 0.1313, 0.1501], ["Se", "4a", 0.2341, 0.3796, 0.053], ["Se", "4a", 0.2365, 0.3719, 0.8435]]}}, "measured": ["Measured at an unlisted temperature: a = 7.663 Å, b = 12.724 Å and c = 17.772 Å (Morris et al., Chemistry of Materials, 2013; COD 4001805). The relaxed volume is 0.5% smaller. In the measured cell, the relaxed fractional coordinates put every atom within 0.14 Å of its measured place."], "notes_on_the_results": {"notes": ["Relaxed Cs₂MgGe₃Se₈: space group P2_12_12_1, 56 atoms in the primitive cell, 30.78 Å³ per atom, 4.39 g/cm³", "Neighbours: Cs1 has 10 Se at 3.57 to 4.36 Å and 5 Ge at 4.36 to 4.61 Å [1 more Se at 4.83 Å]. Cs2 has 9 Se at 3.62 to 3.94 Å. Mg has 4 Se (1 at 2.57, 2 at 2.58 and 1 at 2.59 Å) [MgSe₄ tetrahedron, angles 96 to 116°]. Ge1, Ge2 and Ge3 have 4 Se at 2.31 to 2.43 Å [GeSe₄ tetrahedron, angles 97 to 117°]. Se1 has 2 Ge at 2.39 and 2.43 Å (102° apart) and 3 Cs (1 at 3.66, 1 at 3.77 and 1 at 4.36 Å). Se2 and Se7 have 2 Ge at 2.39 to 2.43 Å (83 to 100° apart) and 3 Cs at 3.73 to 4.15 Å. Se3 and Se6 have 1 Ge at 2.31 to 2.33 Å, 1 Mg at 2.58 Å and 2 Cs at 3.57 to 3.74 Å. Se4 has 1 Ge at 2.32 Å, 1 Mg at 2.59 Å and 3 Cs (1 at 3.78, 1 at 3.87 and 1 at 3.94 Å). Se5 has 2 Ge at 2.40 and 2.41 Å (83° apart) and 2 Cs at 3.85 and 3.98 Å. Se8 has 1 Ge at 2.32 Å, 1 Mg at 2.57 Å and 1 Cs at 3.64 Å. The shortest Ge–Ge distance is 3.18 Å and Mg–Ge 3.63 Å.", "Formation energy: −0.700 eV per atom, from bcc Cs (space group Im-3m), hcp Mg (space group P6_3/mmc), Ge (space group Fd-3m) and trigonal Se (space group P3_121).", "Magnetism: no moments survive from a start with parallel spins.", "Band gap (PBEsol): 1.46 eV, direct, at Γ."]}, "run_times": {"this_calculation": ["The learned potential PET-MAD, first guess at the structure, which DFT may not use (56 atoms): 18 s on 4 vCPUs (AMD EPYC).", "VASP, PBEsol single point, 2 runs (56 atoms): 11 min (4 k-points, spin-polarised, light settings) and 14 min (12 k-points) on 32 vCPUs (AMD EPYC).", "The learned potential PET-OMat, finite-difference Hessian to precondition DFT's relaxation (56 atoms): 14 s on 4 vCPUs (Intel Xeon).", "VASP, PBEsol relaxation (56 atoms, 4 k-points, 5 steps): 30 min on 32 vCPUs (AMD EPYC).", "VASP, PBEsol single point with band energies (56 atoms, 8 k-points, bands at 44 k-points): 58 min on 32 vCPUs (AMD EPYC).", "Together these used 60 vCPU-hours."]}}